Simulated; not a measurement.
{"material": "amorphous Al₀.₇Ca₀.₃O₁.₃₅ on 4H-SiC", "family": "amorphous insulators on GaN and silicon carbide", "design": {"channel": "4H-SiC", "host": "Al", "guest": "Ca", "share": 0.3, "nitrogen": 0}, "what": "one cell of amorphous Al₀.₇Ca₀.₃O₁.₃₅", "formula": "Al36Ca15O69", "method": "Quenched from the melt with the learned potential PET-MAD, which also gave the vibrations, and relaxed with its cell in r²SCAN (our DFT code). The gap with vibrations is from one snapshot, so its difference from the gap at rest is noisy. A gap is at Γ. It passes over one filled level for every 20 anions, and up to as many empty ones that are spread over fewer than ten atoms. Our DFT code is version 0.2.0, and VASP is version 6.6.1, in our patched build r10. PET-MAD gives forces in two ways, as the gradient of its energy and by a quicker direct prediction, which needn't agree with it. This cell was quenched with the gradient, and the glasses in the method's own check against measurements with the direct forces. The optical permittivity is from r²SCAN in VASP.", "check_against_measurements": {"summary": "Barriers for holes were compared with 18 photoemission values from three groups, mostly of simple oxides on GaN. A change of insulator within one group's values was 0.63 eV off, against 1.03 eV for predicting no change, but among the metal oxides alone it was hardly better than predicting no change. Barriers for electrons failed the same check (1.6 eV off, no better than no change), and oxynitrides, the interface's own dipole and the other properties are unchecked.", "properties": {"barrier for holes": {"bar": "missed, with an error in a change of 0.63 eV, where 0.5 was allowed and predicting no change gives 1.03", "least_change_taken_as_resolved": "0.65 eV"}}, "failed": {"barrier for electrons": "an error in a change of 1.63 eV, against a bar of 0.50 and 1.60 for predicting no change"}}, "known_limit": "Against 12 measured cases on GaN and SiC, ten of this method's conduction edges were within about 0.8 eV, as often high as low. MgO's was about 3 eV too low, and that of an oxide of Al and Ti 1.5 eV too high. So a change in the barrier for electrons between insulators was no better than predicting none.", "caveats": ["By our own rule, a cell is partly crystallised if its cations' strongest Bragg peak is over half a perfect crystal's. Glassy ones have 0.15 to 0.4 of it, and some lie between.", "The hybrid's gaps of these glasses can miss those of real films by about 2 eV either way. Silica's is 9.9 eV against a measured 8.9 (Afanas'ev and Stesmans, 2000), and MgO's barriers on GaN are 2.3 eV for holes and 0.1 for electrons, against a measured 1.2 and 2.8 (Supardan and colleagues, 2019)."], "quench_ps": 13.8, "partly_crystallised": false, "density_g_cm3": 2.926, "optical_permittivity_zz": 2.759, "gap_ev": {"r2scan": 4.293, "hse06": 5.331, "dielectric_dependent_pbe0": 7.147, "dielectric_dependent_pbe0_with_vibrations": 6.811}, "cations": {"Al": {"anions_around": 4.25, "median_bond_angstrom": 1.775}, "Ca": {"anions_around": 5.8, "median_bond_angstrom": 2.367}}, "largest_force_left_ev_angstrom": 0.034, "structure_from_learned_potential": {"lattice_angstrom": [[11.509, 0.0, 0.0], [0.0, 11.509, 0.0], [0.0, 0.0, 11.509]], "sites_fractional": [["O", 0.0897, 0.8473, 0.5855], ["O", 0.2353, 0.8215, 0.8187], ["O", 0.276, 0.0629, 0.9009], ["O", 0.4472, 0.8991, 0.8069], ["O", 0.6275, 0.5946, 0.1704], ["O", 0.9918, 0.4235, 0.4448], ["O", 0.4745, 0.0883, 0.3393], ["Al", 0.3714, 0.7327, 0.3843], ["Ca", 0.6785, 0.5752, 0.9838], ["Ca", 0.603, 0.2248, 0.3571], ["O", 0.5822, 0.7148, 0.8924], ["O", 0.8256, 0.8811, 0.5528], ["O", 0.5606, 0.5218, 0.551], ["O", 0.7592, 0.1266, 0.7079], ["Al", 0.1552, 0.5985, 0.3654], ["O", 0.6467, 0.2131, 0.1587], ["Al", 0.5092, 0.3758, 0.5727], ["Al", 0.2235, 0.9025, 0.3328], ["Ca", 0.2119, 0.7089, 0.6445], ["Ca", 0.9605, 0.7639, 0.4633], ["O", 0.3836, 0.7341, 0.9908], ["Al", 0.694, 0.3216, 0.9332], ["Ca", 0.0998, 0.4814, 0.8663], ["Al", 0.8458, 0.5462, 0.6716], ["Al", 0.8026, 0.9196, 0.9695], ["Ca", 0.125, 0.3333, 0.2099], ["Al", 0.7464, 0.293, 0.648], ["O", 0.7383, 0.3405, 0.7927], ["O", 0.9357, 0.4272, 0.2056], ["Al", 0.0056, 0.2161, 0.6626], ["Al", 0.5195, 0.9487, 0.3741], ["Al", 0.8399, 0.1458, 0.8392], ["Ca", 0.5959, 0.0239, 0.752], ["O", 0.8248, 0.649, 0.5591], ["Ca", 0.941, 0.7238, 0.1459], ["Ca", 0.845, 0.1567, 0.1955], ["Al", 0.7419, 0.9174, 0.2133], ["O", 0.8184, 0.7633, 0.9868], ["O", 0.4639, 0.6698, 0.2864], ["O", 0.3847, 0.5104, 0.1032], ["Al", 0.1075, 0.0773, 0.2999], ["O", 0.7729, 0.5255, 0.3556], ["Al", 0.6912, 0.8133, 0.5326], ["O", 0.9414, 0.5677, 0.9878], ["O", 0.747, 0.1766, 0.961], ["Al", 0.5013, 0.6536, 0.6043], ["O", 0.5321, 0.1294, 0.9107], ["O", 0.3806, 0.6964, 0.5274], ["O", 0.9831, 0.4986, 0.7039], ["Al", 0.391, 0.1349, 0.9697], ["Al", 0.4166, 0.3959, 0.9943], ["O", 0.7827, 0.771, 0.2515], ["Al", 0.6409, 0.7118, 0.2818], ["Al", 0.0268, 0.9571, 0.1301], ["O", 0.241, 0.4777, 0.3202], ["O", 0.2727, 0.0234, 0.6601], ["O", 0.3366, 0.271, 0.0011], ["O", 0.7968, 0.2736, 0.3489], ["Al", 0.9008, 0.6773, 0.8933], ["O", 0.2091, 0.5105, 0.6996], ["O", 0.0133, 0.7478, 0.8259], ["Al", 0.6863, 0.7528, 0.7916], ["Al", 0.3106, 0.6042, 0.0056], ["O", 0.0131, 0.6266, 0.307], ["O", 0.3336, 0.4893, 0.9004], ["O", 0.9701, 0.2253, 0.8105], ["O", 0.2478, 0.0223, 0.2322], ["Al", 0.7127, 0.5576, 0.4923], ["Al", 0.0887, 0.4654, 0.5941], ["O", 0.4438, 0.0708, 0.1023], ["O", 0.3998, 0.3272, 0.4748], ["O", 0.4181, 0.6366, 0.739], ["O", 0.3034, 0.252, 0.2589], ["O", 0.8744, 0.9424, 0.1211], ["Ca", 0.935, 0.9107, 0.7195], ["O", 0.1204, 0.5953, 0.5123], ["O", 0.1185, 0.3094, 0.616], ["Al", 0.369, 0.1152, 0.2329], ["O", 0.7642, 0.4439, 0.594], ["Al", 0.3576, 0.3729, 0.3365], ["O", 0.7896, 0.6315, 0.7949], ["O", 0.0629, 0.9188, 0.2782], ["Ca", 0.0992, 0.1658, 0.9512], ["O", 0.6153, 0.7484, 0.655], ["O", 0.1778, 0.0197, 0.4339], ["O", 0.884, 0.2433, 0.5691], ["Ca", 0.4914, 0.8744, 0.0802], ["O", 0.0271, 0.1983, 0.3479], ["Al", 0.9218, 0.5065, 0.3363], ["O", 0.6418, 0.7002, 0.4372], ["O", 0.0569, 0.352, 0.0176], ["Al", 0.1325, 0.7738, 0.9215], ["O", 0.0533, 0.108, 0.1411], ["Al", 0.932, 0.4309, 0.0536], ["O", 0.6168, 0.2665, 0.5635], ["O", 0.5876, 0.8655, 0.2562], ["O", 0.755, 0.0309, 0.3126], ["O", 0.1678, 0.6355, 0.9805], ["O", 0.6032, 0.9394, 0.502], ["O", 0.5007, 0.4117, 0.284], ["O", 0.7855, 0.4023, 0.0279], ["Al", 0.1459, 0.9871, 0.5788], ["Al", 0.4874, 0.5432, 0.2106], ["Al", 0.3495, 0.4946, 0.7495], ["Al", 0.4394, 0.7513, 0.8481], ["O", 0.5656, 0.4004, 0.9715], ["Al", 0.6182, 0.1166, 0.0438], ["O", 0.9051, 0.0161, 0.8976], ["O", 0.0833, 0.8532, 0.0398], ["Ca", 0.7103, 0.402, 0.2128], ["O", 0.0335, 0.0697, 0.6377], ["O", 0.2228, 0.7384, 0.3404], ["Ca", 0.2949, 0.2262, 0.6069], ["Ca", 0.7827, 0.0617, 0.504], ["Al", 0.3037, 0.9567, 0.7945], ["O", 0.6719, 0.9662, 0.059], ["O", 0.7368, 0.8922, 0.8175], ["Al", 0.9265, 0.2857, 0.4268], ["O", 0.3792, 0.883, 0.3714], ["O", 0.4208, 0.3735, 0.6975]]}, "structure_after_r2scan": {"lattice_angstrom": [[11.421, 0.138, -0.012], [0.138, 11.476, -0.268], [-0.012, -0.268, 11.597]], "sites_fractional": [["O", 0.0928, 0.8462, 0.5832], ["O", 0.2296, 0.8275, 0.8164], ["O", 0.2703, 0.0649, 0.9059], ["O", 0.445, 0.8982, 0.8066], ["O", 0.6258, 0.5973, 0.1683], ["O", 0.9899, 0.4248, 0.4463], ["O", 0.4729, 0.0865, 0.3455], ["Al", 0.3712, 0.7332, 0.3938], ["Ca", 0.6804, 0.5778, 0.9832], ["Ca", 0.6138, 0.213, 0.3508], ["O", 0.5836, 0.7243, 0.8987], ["O", 0.8258, 0.8789, 0.5577], ["O", 0.5605, 0.5226, 0.546], ["O", 0.7581, 0.1227, 0.7064], ["Al", 0.1562, 0.5977, 0.3657], ["O", 0.6529, 0.2121, 0.1571], ["Al", 0.5113, 0.3759, 0.5653], ["Al", 0.2237, 0.9013, 0.3395], ["Ca", 0.2094, 0.7051, 0.648], ["Ca", 0.9603, 0.7573, 0.4673], ["O", 0.3788, 0.7376, 0.9874], ["Al", 0.6935, 0.3256, 0.9273], ["Ca", 0.102, 0.4697, 0.8608], ["Al", 0.8449, 0.5477, 0.6701], ["Al", 0.8083, 0.9223, 0.9727], ["Ca", 0.1287, 0.3249, 0.1975], ["Al", 0.7446, 0.2984, 0.6446], ["O", 0.7304, 0.349, 0.788], ["O", 0.9401, 0.4221, 0.2005], ["Al", 0.0041, 0.2162, 0.6617], ["Al", 0.5176, 0.9478, 0.3821], ["Al", 0.8398, 0.1425, 0.8351], ["Ca", 0.5945, 0.0214, 0.7518], ["O", 0.8217, 0.6504, 0.563], ["Ca", 0.946, 0.725, 0.1485], ["Ca", 0.8515, 0.1571, 0.2031], ["Al", 0.7406, 0.9218, 0.2163], ["O", 0.8238, 0.7668, 0.9892], ["O", 0.4645, 0.672, 0.2928], ["O", 0.3815, 0.5195, 0.0998], ["Al", 0.1117, 0.0785, 0.3056], ["O", 0.7741, 0.5287, 0.3521], ["Al", 0.691, 0.8113, 0.5389], ["O", 0.9424, 0.5652, 0.9863], ["O", 0.741, 0.1788, 0.9503], ["Al", 0.5003, 0.6537, 0.6088], ["O", 0.5258, 0.1246, 0.9139], ["O", 0.3784, 0.6978, 0.5345], ["O", 0.9837, 0.4992, 0.7017], ["Al", 0.3859, 0.135, 0.9774], ["Al", 0.4152, 0.3972, 0.9953], ["O", 0.784, 0.775, 0.2505], ["Al", 0.6429, 0.7141, 0.2828], ["Al", 0.0309, 0.9579, 0.1343], ["O", 0.2412, 0.4766, 0.314], ["O", 0.2715, 0.0261, 0.6638], ["O", 0.3357, 0.2754, 0.0108], ["O", 0.7977, 0.2849, 0.3462], ["Al", 0.9037, 0.6747, 0.8938], ["O", 0.2116, 0.5064, 0.695], ["O", 0.0104, 0.7471, 0.8235], ["Al", 0.6866, 0.7558, 0.7964], ["Al", 0.3095, 0.6069, 0.9991], ["O", 0.0128, 0.6233, 0.3077], ["O", 0.3352, 0.4845, 0.8963], ["O", 0.9649, 0.2273, 0.8079], ["O", 0.2515, 0.0145, 0.24], ["Al", 0.7128, 0.5582, 0.4894], ["Al", 0.0891, 0.4638, 0.5899], ["O", 0.4402, 0.0692, 0.1048], ["O", 0.401, 0.3321, 0.467], ["O", 0.4206, 0.633, 0.7421], ["O", 0.3009, 0.2465, 0.2621], ["O", 0.8765, 0.9487, 0.1265], ["Ca", 0.9371, 0.9072, 0.7204], ["O", 0.1205, 0.593, 0.5115], ["O", 0.1168, 0.3053, 0.6129], ["Al", 0.3692, 0.1091, 0.2377], ["O", 0.7645, 0.4452, 0.5897], ["Al", 0.3594, 0.3732, 0.3302], ["O", 0.7885, 0.6316, 0.7969], ["O", 0.0641, 0.9215, 0.2804], ["Ca", 0.0876, 0.1539, 0.948], ["O", 0.6138, 0.7499, 0.6599], ["O", 0.1779, 0.0246, 0.4408], ["O", 0.8817, 0.243, 0.5687], ["Ca", 0.4965, 0.8744, 0.077], ["O", 0.0235, 0.197, 0.3513], ["Al", 0.9235, 0.5022, 0.3328], ["O", 0.6432, 0.7024, 0.4369], ["O", 0.0591, 0.3466, 0.0105], ["Al", 0.1317, 0.7749, 0.917], ["O", 0.0595, 0.1085, 0.1447], ["Al", 0.9337, 0.4291, 0.0496], ["O", 0.6209, 0.2648, 0.555], ["O", 0.5859, 0.8677, 0.2576], ["O", 0.7493, 0.0392, 0.3178], ["O", 0.1663, 0.6348, 0.9663], ["O", 0.6026, 0.9394, 0.5091], ["O", 0.4983, 0.4137, 0.2739], ["O", 0.7861, 0.4038, 0.0244], ["Al", 0.1455, 0.9866, 0.5815], ["Al", 0.485, 0.547, 0.2086], ["Al", 0.3523, 0.4906, 0.7471], ["Al", 0.4393, 0.7532, 0.8493], ["O", 0.5648, 0.4017, 0.9747], ["Al", 0.6211, 0.1187, 0.039], ["O", 0.9105, 0.0194, 0.9018], ["O", 0.084, 0.8511, 0.0407], ["Ca", 0.7067, 0.402, 0.2081], ["O", 0.027, 0.0667, 0.6397], ["O", 0.2217, 0.7381, 0.3466], ["Ca", 0.2964, 0.2208, 0.5857], ["Ca", 0.784, 0.058, 0.512], ["Al", 0.3011, 0.9593, 0.7952], ["O", 0.6746, 0.9691, 0.06], ["O", 0.7401, 0.8944, 0.8222], ["Al", 0.9233, 0.2883, 0.4304], ["O", 0.3778, 0.8833, 0.3861], ["O", 0.4257, 0.3692, 0.6899]]}, "run_times": ["r²SCAN and HSE06 on the channel's crystal in our DFT code (8 atoms): 8 s on 16 vCPUs (Intel Xeon).", "melt and quench of the insulator on the channel with PET-MAD, 10 runs (293 atoms): 1,197 to 1,893 s each on 16 vCPUs (AMD EPYC).", "r²SCAN relaxation of the stack in our DFT code, 10 runs (389 atoms): 230 to 676 s each on 16 vCPUs (Intel Xeon).", "melt, quench and vibrations of the glass with PET-MAD, on its energy's gradient, 6 runs (120 atoms): 6,533 to 6,883 s each on 4 vCPUs (AMD EPYC).", "r²SCAN relaxation of the glass in our DFT code, 6 runs (120 atoms): 130 to 275 s each on 16 vCPUs (AMD EPYC, Intel Xeon).", "levels of the glass in our DFT code, once with HSE06 and twice with dielectric-dependent PBE0, 6 runs (120 atoms): 269 to 427 s each on 16 vCPUs (AMD EPYC, Intel Xeon)."]}